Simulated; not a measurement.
{"formula": "Sr2ZrVO6", "space_group": "P-1", "property": "relaxed structure and formation energy", "method": {"name": "r²SCAN+U (U = 1 eV on V)", "program": "dft", "known_error": "On oxides and halides with a U in our tests, it missed measured formation enthalpies by 0.03 eV per atom and volumes by 1% on average. Its competing phases and elements may have used any of our builds. Put on one zero, their energies agreed within 0.13 meV per atom in nine of ten, but about one magnetic run in fifty ended in another state."}, "notes": ["A learned potential took the relaxation's first steps, and DFT finished it. No distortion of lower symmetry was looked for, except any that an order of spins or orbitals brings, so the crystal may be unstable against one.", "The hull is built from a list of measured and predicted phases of these elements, in the same method. Most of those were relaxed by a learned potential and then loosely by DFT, which in a few left the potential's cell as it was.", "The energies of the metals with a U, and of O₂, F₂ and Cl₂, each have a shift that is fitted to measured formation enthalpies.", "A label such as O1 counts that element's sites, in the structure's order.", "The crystal's structure is within 0.1 Å of space group C2/m.", "Its gap is called direct or indirect in the zone of the magnetic cell, which is twice as large as the crystal's primitive cell and folds its bands.", "In our tests on six oxides and oxyhalides of Ti or V with one d electron, the gap in r²SCAN with a U was 0.1 to 0.7 eV too narrow in three, but about 0.8 too wide in the three whose measured gaps are only 0.1 to 0.2 eV.", "r²SCAN+U can choose the wrong magnetic order, or give one to a crystal that really has none.", "A U can give moments to a compound with one d electron that really has none, as it does the metal SrVO₃, and VO₂, whose ions really pair.", "With a U, an order of the d orbitals can distort a crystal far more than it really does."], "caution": "Some of these results are doubtful; see the notes after them.", "values": {"formation_energy_eV_per_atom": -3.295, "energy_above_hull_meV_per_atom": 21, "band_gap_eV": 0.9, "gap_is_direct": false, "least_direct_gap_eV": 0.95, "density_g_per_cm3": 5.41, "volume_Å3_per_atom": 12.68, "magnetic_order": "antiferromagnetic", "kind_of_order_is_decided_in_this_method": true, "net_moment_μB_per_formula_unit": 0.0, "dimensions_of_bonding": 3, "is_polar": false, "nearest_neighbours_Å": {"V–O": 1.87, "Zr–O": 2.07, "Sr–O": 2.61}, "neighbours": {"Sr": "12 O at 2.61 to 3.08 Å [SrO₁₂ cuboctahedron]", "Zr": "6 O (4 at 2.07 and 2 at 2.10 Å) [ZrO₆ octahedron]", "V": "6 O (2 at 1.87, 2 at 1.97 and 2 at 1.98 Å) [VO₆ octahedron]", "O1": "1 V at 1.87 Å, 1 Zr at 2.10 Å (V–O–Zr 162°) and 4 Sr (2 at 2.63 to 2.65 and 2 at 3.06 to 3.08 Å)", "O2": "1 V at 1.98 Å, 1 Zr at 2.07 Å (V–O–Zr 179°) and 4 Sr (1 at 2.78, 1 at 2.79 and 2 at 2.81 Å)", "O3": "1 V at 1.97 Å, 1 Zr at 2.07 Å (V–O–Zr 162°) and 4 Sr (2 at 2.61 and 2 at 3.05 Å)"}, "shortest_distances_of_other_pairs_Å": {"Sr–Zr": 3.45, "Sr–V": 3.45, "Sr–Sr": 3.92, "Zr–V": 3.92}, "lowest_mixture_of_other_formulas": [{"formula": "SrZrO3", "space_group": "Pnma", "share_of_atoms": 0.5, "formation_energy_eV_per_atom": -3.681, "structure_is_from": "the Materials Project"}, {"formula": "SrVO3", "space_group": "Cmmm", "share_of_atoms": 0.5, "formation_energy_eV_per_atom": -2.951, "structure_is_by_analogy": true}], "energy_above_that_mixture_meV_per_atom": 21}, "structure": {"cell": {"a": 5.59, "b": 5.599, "c": 5.637, "alpha": 119.17, "beta": 119.09, "gamma": 91.09}, "sites": [["Sr", "2i", 0.2512, 0.7506, 0.5016], ["Zr", "1a", 0, 0, 0], ["V", "1e", 0.5, 0.5, 0], ["O", "2i", 0.2234, 0.3024, 0.9963], ["O", "2i", 0.2581, 0.2577, 0.5115], ["O", "2i", 0.2957, 0.7832, 0.9998]], "relaxed_in": "r²SCAN+U (U = 1 eV on V)", "before_relaxation": {"source": "a calculated one from the Materials Project", "space_group": "Fm-3m", "cell": {"a": 8.097}, "sites": [["Sr", "8c", 0.25, 0.25, 0.25], ["Zr", "4a", 0, 0, 0], ["V", "4b", 0.5, 0.5, 0.5], ["O", "24e", 0.2586, 0, 0]]}}, "notes_on_the_results": {"notes": ["The crystal's relaxation began in space group Fm-3m with 10 atoms in the primitive cell, and didn't keep that symmetry.", "Through its 12 O, Sr shares faces with 6 Sr, 4 Zr and 4 V, and corners with 12 Sr. Through its 6 O, Zr shares faces with 8 Sr, and corners with 6 V. Through its 6 O, V shares faces with 8 Sr, and corners with 6 Zr.", "The formation energy is relative to fcc Sr (ferromagnetic in r²SCAN, unlike the real metal; the moments lower that metal by about 8 meV per Sr atom), ω-Zr (not its usual form), V's fitted energy and O₂'s fitted energy.", "Another structure of this formula, one from the Materials Project in space group P2_1/m, lies 2 meV per atom below the crystal, which counts as a tie, and has nearly the same volume.", "Occupations of the d shells' natural orbitals, out of 1 for each spin, with U = 1 eV on V: V, majority 0.98, 0.36, 0.30, 0.22 × 2 and minority 0.32, 0.29, 0.18 × 2, 0.13.", "The electrons with a U may settle in several states, and this is the lowest that a search found in this cell. The orbitals with a U have less symmetry than the starting structure, and the atoms were free to follow."]}, "run_times": {"relaxation_and_ground_state": ["The learned potential PET-OMat, first guess at the structure, which DFT may not use (10 atoms): 7 s on 4 vCPUs (AMD EPYC).", "r²SCAN+U single point, 2 runs (10 atoms, 4×4×4 k-mesh, spin-polarised): 9 to 14 s each on 4 vCPUs (AMD EPYC).", "r²SCAN+U search for the lowest filling of the orbitals, 4 runs (spin-polarised, light settings): from 14 s (20 atoms, 12 k-points) to 86 s (10 atoms, 3×3×3 k-mesh) on 4 vCPUs (AMD EPYC), summing to 3.2 min.", "r²SCAN+U single point, 17 runs: from 9 s (10 atoms, 4×4×4 k-mesh, spin-polarised) to 22 s (20 atoms, 24 k-points, spin-polarised, light settings) on 4 vCPUs (AMD EPYC), summing to 4.8 min.", "r²SCAN+U single point, 8 runs (spin-polarised): from 13 s (20 atoms, 72 k-points, light settings) to 50 s (20 atoms, 192 k-points) on 16 vCPUs (AMD EPYC), summing to 2.5 min.", "r²SCAN+U relaxation (10 atoms, 5×5×5 k-mesh, spin-polarised, 5 steps): 16 s on 4 vCPUs (AMD EPYC).", "r²SCAN+U relaxation, 4 runs (spin-polarised): from 11 s (10 atoms, 5×5×5 k-mesh, 5 steps) to 2.5 min (20 atoms, 192 k-points, 11 steps) on 16 vCPUs (AMD EPYC), summing to 3.6 min.", "r²SCAN+U single point with band energies, 2 runs (20 atoms, 192 k-points, spin-polarised): 43 s (bands at 75 k-points) and 82 s (bands at 275 k-points) on 16 vCPUs (AMD EPYC).", "Together these used 2.8 vCPU-hours."]}}